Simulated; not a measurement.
{"formula": "K3VCl6", "space_group": "P2_1/c", "property": "band gap", "method": {"name": "HSE06, without phonons or spin–orbit coupling", "program": "dft", "known_error": "In our tests on 44 magnetic insulators of 3d metals, HSE06 missed the measured gap, mostly an edge of absorption, by 0.7 eV on average, and was usually too wide."}, "notes": ["The least direct gap is taken within one spin.", "Excitations within a partly filled d shell can absorb light far below this gap.", "Coordinates of k are in the reciprocal axes of the conventional cell.", "The remaining notes are on the crystal's structure and ground state.", "r²SCAN+U+rVV10 can choose the wrong magnetic order, or give one to a crystal that really has none."], "caution": "The crystal's structure or ground state is in some doubt; see the notes after the results.", "structure": {"cell": {"a": 7.067, "b": 7.579, "c": 12.497, "beta": 125.11}, "sites": [["K", "2a", 0, 0, 0], ["K", "4e", 0.2811, 0.0793, 0.7514], ["V", "2d", 0.5, 0, 0.5], ["Cl", "4e", 0.1691, 0.0361, 0.2799], ["Cl", "4e", 0.2708, 0.6661, 0.0502], ["Cl", "4e", 0.4013, 0.2303, 0.0592]], "relaxed_in": "r²SCAN+U+rVV10 (U = 1 eV on V)", "starting_structure": "a calculated one from the Alexandria database"}, "values": {"band_gap_eV": 3.09, "gap_type": "indirect, but nearly direct", "valence_top_at": "zone-boundary point k = (0.5, 0.5, −0.5)", "conduction_bottom_at": "Γ", "least_direct_gap_eV": 3.11, "least_direct_gap_at": "zone-boundary point k = (0.5, 0.5, −0.5)", "sizes_of_the_largest_moments_within_atomic_spheres_μB": {"V": 1.76}}, "ground_state": {"method": "r²SCAN+U+rVV10", "program": "dft", "energy_above_hull_meV_per_atom": 23, "band_gap_eV": 1.62, "magnetic_order": "ferromagnetic", "kind_of_order_is_decided_in_this_method": false}, "notes_on_the_results": {"notes": ["Both edges belong to the majority spin.", "The remaining notes are on the crystal's structure and ground state.", "The crystal lies 23 meV per atom above another structure of this formula, one built by analogy with a form of K₃RhCl₆, in space group P2_1/c too but with its atoms arranged differently.", "The magnetic order is undecided, since the lowest states are too close to rank with confidence. The spins lie 7.1 Å or more apart and hardly couple, so they would be paramagnetic at all but the lowest temperatures.", "The gap depends on the order: in r²SCAN+U+rVV10 and on the same k-points, another state, with opposed spins and no net moment, has a gap that is 0.06 eV wider."]}, "run_times": {"this_property": ["HSE06 single point with band energies (20 atoms, 18 k-points, bands at 6 k-points, spin-polarised): 91 s on 16 vCPUs (AMD EPYC)."]}}